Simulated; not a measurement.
{"formula": "Cd3(BO3)2", "space_group": "Pnnm", "property": "band gap under pressure", "method": {"name": "r²SCAN, from cells of slightly less and more volume with the shape and atoms relaxed, at 0 K", "program": "dft", "known_error": "In our tests of r²SCAN on nine mostly stiff crystals without moments, the gap's dE/d ln V was on average 1.0 eV from the measured one and its dE/dP 7 meV per GPa, though a soft crystal's error per GPa can be many times that."}, "notes": ["The remaining notes are on the crystal's structure and ground state.", "The gap of an oxide of Zn, Cd, In or tetravalent Sn in r²SCAN is often half the real one."], "structure": {"cell": {"a": 4.789, "b": 5.994, "c": 9.033}, "sites": [["Cd", "2a", 0, 0, 0], ["Cd", "4f", 0, 0.5, 0.1886], ["B", "4g", 0.4655, 0.2594, 0], ["O", "4g", 0.2576, 0.6803, 0], ["O", "8h", 0.1793, 0.7179, 0.3692]], "relaxed_in": "r²SCAN", "starting_structure": "a measured one from the Crystallography Open Database"}, "values": {"gap_slope_with_pressure_meV_per_GPa": 29.3, "gap_slope_with_log_volume_eV": -3.71, "least_direct_gap_slope_with_log_volume_eV": -3.71, "hydrostatic_bulk_modulus_GPa": 127}, "ground_state": {"method": "r²SCAN", "program": "dft", "energy_above_hull_meV_per_atom": 0, "band_gap_eV": 2.11, "magnetic_order": "none"}, "notes_on_the_results": {"notes": ["With 2% less and more volume (steps of 0.02 in ln V), and the shape and atoms relaxed, the pressure changes by +2.66 and −2.41 GPa, which is a bulk modulus of 127 GPa. Each 1% of volume changes a by 0.23%, b by 0.42% and c by 0.35%.", "The r²SCAN gap changes by +73 meV when squeezed and by −76 meV when stretched, so dE/d ln V is −3.71 eV and dE/dP is 29.3 meV per GPa.", "The gap stays direct, so the least direct gap has nearly the same slope."]}, "run_times": {"this_property": ["r²SCAN relaxation in a fixed cell, 6 runs (22 atoms, 144 k-points): from 11 s (2 steps) to 23 s (6 steps) on 16 vCPUs (AMD EPYC), summing to 1.7 min.", "r²SCAN single point with band energies, 3 runs (22 atoms, 36 k-points): from 8 s (bands at 44 k-points) to 11 s (bands at 60 k-points) on 16 vCPUs (AMD EPYC), summing to 28 s.", "Together these used 34 vCPU-minutes."]}}